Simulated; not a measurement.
{"formula": "Ba2NdMoO6", "space_group": "C2/m", "property": "orbital make-up of the electronic states", "method": {"name": "r²SCAN+U (U = 2.7 eV on Mo), with Löwdin's projections of the states", "program": "our DFT code", "known_error": "In our tests on eleven compounds of Cr to Ni, VASP's U, which acts on other orbitals than our DFT code's, gave the d states 1 to 9 points more of the valence edge, in one made the lowest empty state another band's, and moved the d states' centre up by up to 0.4 eV and the anion's p down by up to 0.6 in the five where those were compared, while another choice of orbitals often changes a share by 10 to 60% of itself."}, "notes": ["Our DFT code projects the states on free atoms' orbitals, made orthogonal by Löwdin's method, and our own script averages over energy, so counts and shares are approximate.", "A shell's centre is the mean energy of the middle 80% of its filled states, over all its element's atoms, and its marks are the means around their 10% and 90% points. Its count includes its share of the bonds, so a formally empty shell has one too.", "What a shell has below the lowest energy that is counted, as in the 2s bands of N, O and F, is left out, so its count can be short.", "Energies are from the valence-band top, and states are counted down to −12 eV, or −17 for Ba 5p. A shell may have gaps between its marks, so its centre is a mean and needn't be a level. Weight in a distant band can pull a mark far out, and the centre too.", "The U lowers the filled states of the shell that it acts on and raises the empty ones, so these figures depend on its size.", "The shares of the highest filled and the lowest empty state are means over any states that are degenerate with them. Those within 0.3 eV can differ, since a flatter band nearby can outweigh that state.", "The rest of the states lies in shells that aren't named, such as most elements' outer s, or in no orbital, as between the atoms. Most metals' empty p shells aren't projected on, so their neighbours' counts and shares take in part of that weight.", "The empty d shell of Ba is projected on for the shares, and not for the counts.", "The d shells of Ba and Nd are wide enough to take in part of the neighbours' states, so their weight in the filled states can be too high.", "These states are calculated without spin–orbit coupling, which would split Ba 5p.", "The remaining notes are on the crystal's structure and ground state.", "A measured crystal that otherwise matches it is reported with a distortion to a lower symmetry, which the calculated one lacks.", "Nd is calculated as trivalent, with its 4f electrons held in the core, so their moment and levels are left out. Its PAW file is pslibrary's, regenerated with an added f projector that was set by agreement with VASP.", "The gap in r²SCAN+U may be too narrow, but a U on Mo or W can also open a gap in a crystal that is really a metal.", "r²SCAN+U can choose the wrong magnetic order, or give one to a crystal that really has none.", "A U can give moments to a compound with one d electron that really has none, as it does the metal SrVO₃, and VO₂, whose ions really pair.", "With a U, an order of the d orbitals can distort a crystal far more than it really does."], "caution": "The crystal's structure or ground state is in some doubt; see the notes after the results.", "values": {"filled_shells": {"Ba 5p": {"electrons_per_atom": 5.9, "centre_eV": -12.4, "lower_mark_eV": -12.6, "upper_mark_eV": -11.8}, "Nd 5d": {"electrons_per_atom": 1.3, "centre_eV": -3.77, "lower_mark_eV": -5.6, "upper_mark_eV": -2.2}, "Mo 4d": {"electrons_per_atom": 3.4, "centre_eV": -4.75, "lower_mark_eV": -5.8, "upper_mark_eV": -1.0}, "O 2p": {"electrons_per_atom": 5.0, "centre_eV": -3.27, "lower_mark_eV": -5.2, "upper_mark_eV": -2.0}}, "shares_within_0.3_eV_of_the_valence_band_top_percent": {"Mo 4d": 46, "O 2p": 41, "Ba 5d": 5, "Nd 5d": 4, "the rest": 4}, "shares_within_0.3_eV_of_the_conduction_band_bottom_percent": {"Mo 4d": 62, "O 2p": 15, "Nd 5d": 14, "Ba 5d": 6, "the rest": 3}, "shares_of_the_highest_filled_state_percent": {"Mo 4d": 46, "O 2p": 44, "Ba 5d": 5, "the rest": 5}, "shares_of_the_lowest_empty_state_percent": {"Mo 4d": 62, "Nd 5d": 18, "O 2p": 12, "Ba 5d": 6, "the rest": 2}}, "structure": {"cell": {"a": 8.408, "b": 8.701, "c": 5.994, "beta": 134.44}, "sites": [["Ba", "4g", 0, 0.2523, 0], ["Nd", "2c", 0, 0, 0.5], ["Mo", "2d", 0, 0.5, 0.5], ["O", "4h", 0, 0.2675, 0.5], ["O", "4i", 0.2328, 0, 0.4121], ["O", "4i", 0.3131, 0, 0.037]], "relaxed_in": "r²SCAN+U (U = 2.7 eV on Mo)", "starting_structure": "a calculated one from the Materials Project"}, "ground_state": {"method": "r²SCAN+U", "program": "our DFT code", "energy_above_hull_meV_per_atom": 5, "magnetic_order_without_4f_moments": "antiferromagnetic"}, "notes_on_the_results": {"notes": ["The highest energy at which Ba 5p holds most of the states is −12.20 eV, and the next band begins 5.85 eV above that.", "The remaining notes are on the crystal's structure and ground state.", "The crystal's relaxation began in space group I4/m with 10 atoms in the primitive cell, and didn't keep that symmetry.", "The electrons with a U may settle in several states, and this is the lowest that a search found in this cell."]}, "run_times": {"this_property": ["Our DFT code, r²SCAN+U single point with density of states, 2 runs (20 atoms, 100 k-points, 567-point k-mesh for the density of states, spin-polarised): 1.7 to 1.8 min each on 16 vCPUs (AMD EPYC).", "Of these, the runs added for the analysis of the shells (methods run: r²SCAN+U) used 29 vCPU-minutes.", "Of these, the runs added for the analysis of the band edges (methods run: r²SCAN+U) used 27 vCPU-minutes.", "A calculation may also rest on runs that weren't added for it."]}}